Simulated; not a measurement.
{"formula": "SrAgGaF6", "space_group": "P-31c", "property": "refractive index and optical absorption", "method": {"name": "r²SCAN by independent particles, moved to HSE06's gap, without excitons, local fields, phonons or spin–orbit coupling", "program": "dft", "known_error": "In our tests on 54 crystals with direct gaps over 1.2 eV, it missed the refractive index measured below the gap by 3% on average, while Abbe numbers were about a quarter too high, and absorption near the edge was often only half the measured."}, "notes": ["The onsets rest on HSE06's gap, which is too narrow in such halides, and leave out excitons, which lower a real edge and so take back part of that error. In our tests on five, that gap lay from 1.5 eV under the measured edge of absorption to 0.3 above it.", "The remaining notes are on the crystal's structure and ground state.", "r²SCAN puts Cu's and Ag's filled d levels too high, so such a compound's gap is typically 1 to 2 eV too narrow, and can close."], "caution": "Some of these results are doubtful; see the notes after them.", "values": {"refractive_index_at_long_wavelengths": 1.5, "electronic_permittivity": 2.26, "refractive_index_at_589_nm": 1.51, "refractive_index_at_589_nm_by_polarisation": {"across c": 1.52, "along c": 1.5}, "birefringence_at_long_wavelengths": 0.02, "birefringence_at_589_nm": 0.021, "abbe_number": 74, "onset_of_direct_absorption_at_1_per_μm_eV": 5.35, "onset_above_band_gap_eV": 0.77, "onset_of_direct_absorption_at_10_per_μm_eV": 7.69, "direct_absorption_at_589_nm_per_μm": 0, "efficiency_of_an_ideal_solar_cell_0.5_μm_thick_by_direct_absorption_percent": 0.0}, "structure": {"cell": {"a": 5.975, "c": 8.471}, "sites": [["Ag", "2b", 0, 0, 0], ["Sr", "2c", "1/3", "2/3", 0.25], ["Ga", "2d", "2/3", "1/3", 0.25], ["F", "12i", 0.0683, 0.4009, 0.6272]], "relaxed_in": "r²SCAN", "starting_structure": "a calculated one from the Alexandria database"}, "ground_state": {"method": "r²SCAN", "program": "dft", "energy_above_hull_meV_per_atom": 68, "magnetic_order": "none"}, "notes_on_the_results": {"notes": ["Every transition is moved up by 1.55 eV, which makes the least direct gap 4.59 eV, as in HSE06. That is also its band gap.", "The transition across r²SCAN's least direct gap, at Γ, is forbidden or nearly so: its Kane energy 2|p|²/m is under 0.01 eV. The first transition at that point whose mean Kane energy is 1 eV or more lies 2.91 eV higher.", "Direct absorption that is under 1 per μm, but can still matter in a thick piece, begins at the least direct gap of 4.59 eV.", "Some polarisation reaches 1 per μm at 5.29 eV, and at 5.65 eV all of them do, a spread of 0.36 eV. By axis, it is first reached at 5.29 eV across c and 5.65 eV along c.", "Up to 12 eV, the mean ε₂, smoothed, has peaks of 1.2 at 9.3 eV and 1.3 at 10.0 eV.", "Spin–orbit coupling, which is left out, narrows the least direct gap by 0.12 eV, and may move the onsets by as much."]}, "run_times": {"this_property": ["HSE06 single point with band energies (18 atoms, 24 k-points, bands at 1 k-point): 24 s on 16 vCPUs (AMD EPYC).", "r²SCAN single point with independent-particle optics, 2 runs (18 atoms, 81 k-points): 18 s (1 k-point for the optics, 39 empty bands) and 6.1 min (66 empty bands) on 4 vCPUs (AMD EPYC).", "Together these used 32 vCPU-minutes."]}}